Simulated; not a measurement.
{"formula": "BaYS2F", "space_group": "P4/mmm", "property": "Bader charges", "method": {"name": "r²SCAN+rVV10, with Bader's analysis of the density", "program": "our DFT code", "known_error": "In our tests on over 100 crystals, our DFT code's and VASP's mean charges of an element differed by 0.01 e in the median, and by about 0.3 e at most, in perchlorates, where our DFT code's match a calculation with all the electrons."}, "notes": ["A Bader charge is not an oxidation state: in a salt it's usually smaller, and in an alloy it also counts how the atoms share the space.", "Our own script averages the atoms' charges, and gives any maximum of the density on a bond between two like atoms of a non-metal or metalloid to those atoms.", "The remaining notes are on the crystal's structure and ground state.", "The gap in r²SCAN+rVV10 is typically 20 to 30% too narrow, by our tests."], "values": {"mean_charges_e": {"Ba": 1.55, "Y": 2.14, "S": -1.42, "F": -0.84}, "mean_basin_volumes_Å3": {"Ba": 28.4, "Y": 13.1, "S": 32.8, "F": 15.7}}, "structure": {"cell": {"a": 5.328, "c": 4.324}, "sites": [["Ba", "1a", 0, 0, 0], ["Y", "1d", 0.5, 0.5, 0.5], ["S", "2e", 0, 0.5, 0.5], ["F", "1c", 0.5, 0.5, 0]], "relaxed_in": "r²SCAN+rVV10", "starting_structure": "a calculated one from the Alexandria database"}, "ground_state": {"method": "r²SCAN+rVV10", "program": "our DFT code", "energy_above_hull_meV_per_atom": 48, "magnetic_order": "none"}, "run_times": {"this_property": ["Our DFT code, r²SCAN+rVV10 single point with Bader charges (5 atoms, 300 k-points): 10 s on 4 vCPUs (AMD EPYC)."]}}